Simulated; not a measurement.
{"material": "amorphous Zr₇₂Si₂₁Al₇ oxide", "nominal_atomic_percent": {"Al": 2.36, "O": 66.27, "Si": 7.08, "Zr": 24.28}, "how_its_cells_were_made": "The learned potential PET-MAD-S 1.6 cooled 6 melts of about 99 atoms (starting temperature 3700 to 3900 K) at 81 to 86 K/ps, with its pressure corrected to DFT's, to 45% of their starting temperature, and then to 300 K in a few ps. VASP, in r²SCAN+rVV10 without spin, then relaxed each glass's atoms and volume at 0 K. Springs kept the hot anions from pairing. So fast a quench leaves more disorder than a real glass has, and the composition may really crystallise or unmix.", "cell": "Number 2 of 6. One cell's values scatter about the glass's.", "atoms_in_the_cell": {"Al": 2, "O": 65, "Si": 7, "Zr": 24}, "structure": {"method": "A learned potential's quench, last relaxed in r²SCAN+rVV10 by our DFT code.", "cubic_cell_side_angstrom": 10.627, "positions_angstrom": {"Al": [[6.56, 8.86, 10.05], [5.06, 7.94, 3.65]], "O": [[1.46, 0.61, 5.71], [7.24, 2.03, 8.77], [3.92, 7.89, 4.98], [6.63, 9.56, 8.43], [4.26, 5.08, 0.32], [1.76, 5.34, 0.16], [1.02, 8.43, 8.73], [10.56, 3.47, 10.08], [5.05, 3.83, 2.95], [1.93, 8.12, 6.41], [3.85, 10.42, 5.83], [6.34, 6.5, 4.38], [0.06, 6.52, 5.28], [8.26, 10.43, 3.49], [2.64, 2.64, 2.33], [6.21, 9.88, 1.96], [0.48, 10.22, 0.12], [9.63, 9.77, 7.34], [9.82, 4.14, 7.36], [6.04, 9.24, 4.43], [3.93, 9.07, 2.51], [6.04, 7.63, 6.64], [5.95, 3.16, 6.64], [2.17, 7.84, 0.34], [5.13, 3.3, 9.34], [8.46, 7.91, 5.3], [9.37, 1.72, 6.62], [6.63, 7.15, 10.21], [4.89, 1.14, 1.22], [6.81, 4.34, 0.78], [8.21, 1.86, 1.37], [9.45, 1.23, 9.73], [10.11, 9.1, 2.16], [4.64, 5.72, 8.29], [9.76, 6.6, 8.08], [9.71, 6.59, 0.16], [0.38, 3.62, 3.29], [2.52, 2.85, 10.47], [0.91, 2.16, 7.95], [4.04, 8.65, 7.95], [2.95, 5.44, 5.54], [4.94, 1.04, 7.74], [9.33, 4.29, 1.44], [3.22, 3.24, 7.54], [5.01, 6.69, 2.34], [0.88, 3.32, 5.63], [7.37, 0.09, 6.33], [7.96, 4.76, 9.0], [3.44, 2.31, 4.97], [7.57, 3.82, 3.78], [8.22, 6.59, 2.43], [1.62, 7.97, 3.29], [2.4, 5.16, 2.72], [10.06, 1.43, 4.08], [8.07, 9.77, 10.38], [2.06, 5.97, 8.2], [7.8, 5.69, 6.52], [0.02, 6.13, 2.62], [0.03, 9.21, 4.99], [0.2, 1.81, 1.4], [2.97, 10.39, 0.65], [2.37, 0.38, 8.74], [6.07, 1.2, 3.93], [1.88, 0.05, 3.26], [4.91, 9.26, 10.54]], "Si": [[8.81, 5.31, 7.71], [9.42, 5.93, 1.57], [6.64, 10.39, 3.44], [4.59, 10.11, 1.31], [5.76, 2.41, 8.09], [7.18, 6.97, 5.7], [10.55, 2.81, 6.85]], "Zr": [[6.06, 5.4, 9.74], [5.33, 2.82, 4.74], [0.95, 1.47, 9.9], [0.0, 8.07, 6.85], [3.63, 6.86, 6.79], [2.89, 1.37, 6.97], [1.32, 5.17, 4.52], [5.56, 9.67, 6.64], [2.36, 9.35, 4.84], [2.91, 9.26, 9.45], [9.3, 0.03, 1.04], [9.06, 2.78, 2.98], [9.93, 7.75, 3.7], [9.24, 0.08, 5.4], [1.57, 9.38, 1.78], [8.2, 0.19, 8.34], [3.17, 6.41, 1.51], [3.13, 4.42, 9.03], [1.55, 1.88, 4.0], [4.28, 2.94, 1.19], [1.09, 3.74, 1.33], [8.59, 3.09, 10.3], [6.55, 5.25, 2.65], [0.72, 6.69, 9.62]]}}, "density": {"method": "The volume that VASP's r²SCAN+rVV10 gave after the learned potential's quench.", "known_error": "It was 4% from the measured density (root mean square) in 45 oxide glasses and dense films.", "g_per_cm3": 4.81}, "thermal_conductivity": {"method": "Calculated by the harmonic theory of Allen and Feldman, in r²SCAN+rVV10 without spin, by our plane-wave PAW DFT code. That relaxed the cell's atoms again at its volume, to 0.003 eV/Å, and found its force constants by perturbation theory, at 500 eV and Γ. They were interpolated to 4×4×4 wavevectors, with the long-ranged forces of the Born charges. A mode's diffusivity sums its couplings to the others by the heat flux, and we gave that sum's delta function a Gaussian's standard deviation of 1.3 meV, which is four spacings of the lower half of the modes. The modes have Bose–Einstein statistics, and the structure is frozen at every temperature. Anharmonicity, the long free paths of sound waves, any electrons' heat and a film's interfaces are left out.", "known_error": "It usually reads low, and it failed its check on films. For about 55 bulk oxide glasses at room temperature, it gave a median 0.8 of the measured value, and 0.65 to 1.1 for eight in ten. About a quarter of those were measured as diffusivities, which we multiplied by our own heat capacities. For 19 oxide and nitride films the median was 0.8 too, but that range was 0.5 to 1.6, and it predicted the changes between one laboratory's films no better than assuming none. In–Zn and In–Ga–Zn oxides read 0.45 to 0.75, and no oxide of Hf or Zr could be checked. Other temperatures are nearly unchecked, and the cold values can be much lower still, as Si₃N₄'s was at 100 K.", "cautions": ["Some of these results are doubtful; see the notes after them."], "at_300_k_w_per_m_k": 0.99, "along_x_y_and_z_at_300_k_w_per_m_k": [0.972, 0.947, 1.05], "by_temperature_w_per_m_k": {"100 K": 0.479, "150 K": 0.678, "200 K": 0.819, "250 K": 0.919, "300 K": 0.99, "400 K": 1.08, "500 K": 1.13, "600 K": 1.16}, "notes_on_the_results": {"cautions": ["In this cell, some interpolated modes away from Γ are imaginary, and are left out."]}}, "dielectric_response": {"method": "Perturbation theory in r²SCAN+rVV10 by our DFT code, on a shifted 2×2×2 mesh, with the ions' part from the harmonic modes at Γ. One soft mode can dominate that part in a cell.", "known_error": "These weren't themselves checked against measurements. In 356 oxide cells both constants were a median 2% above those of a method in VASP, whose static constant erred by about 25% against measured oxides. That one was 1.6 to 1.8 times too high for five of nine films with much La or Zr, and only 0.4 to 0.6 of the four highest measured constants, those of Nb₂O₅, SrTa₂O₆, LaLuO₃ and a bismuth borate.", "electronic_dielectric_constant": 4.1, "static_dielectric_constant": 17.0, "mean_born_charges_e": {"Al": 3.26, "O": -2.33, "Si": 3.7, "Zr": 4.97}}, "run_times": ["r²SCAN+rVV10 relaxation, perturbation theory with a field and Allen–Feldman sums in our DFT code (98 atoms): 586 s on 16 vCPUs (AMD EPYC)."]}